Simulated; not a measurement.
{"formula": "KLiTiS3", "space_group": "C2/c", "property": "refractive index and optical absorption", "method": {"name": "r²SCAN by independent particles, moved to HSE06's gap, without excitons, local fields, phonons or spin–orbit coupling", "program": "dft", "known_error": "In our tests on 54 crystals with direct gaps over 1.2 eV, it missed the refractive index measured below the gap by 3% on average, while Abbe numbers were about a quarter too high, and absorption near the edge was often only half the measured."}, "notes": ["The onsets share the error of HSE06's gap. In our tests on 150 semiconductors to which it gave 1 to 4 eV, HSE06 missed the measured gap by 0.3 eV on average, and was up to about 1 eV too narrow in ionic ones.", "The remaining notes are on the crystal's structure and ground state.", "The gap in r²SCAN is typically 20 to 30% too narrow, by our tests."], "caution": "Some of these results are doubtful; see the notes after them.", "structure": {"cell": {"a": 6.657, "b": 12.508, "c": 6.49, "beta": 100.72}, "sites": [["K", "4e", 0, 0.2444, 0.25], ["Li", "4e", 0, 0.9297, 0.25], ["Ti", "4e", 0, 0.5569, 0.25], ["S", "4e", 0, 0.7334, 0.25], ["S", "8f", 0.238, 0.467, 0.5049]], "relaxed_in": "r²SCAN", "starting_structure": "a calculated one, made by putting other elements into a structure from the Materials Project or the Crystallography Open Database and relaxing it with the learned potential PET-OMat"}, "values": {"refractive_index_at_long_wavelengths": 2.39, "electronic_permittivity": 5.73, "refractive_index_at_589_nm": 2.84, "refractive_index_at_589_nm_by_polarisation": {"along a": 2.6, "along b": 2.65, "perpendicular to the ab plane": 3.22}, "birefringence_at_long_wavelengths": 0.249, "birefringence_at_589_nm": 0.623, "abbe_number": null, "onset_of_direct_absorption_at_1_per_μm_eV": 2.06, "onset_above_band_gap_eV": 0.02, "onset_of_direct_absorption_at_10_per_μm_eV": 2.6, "direct_absorption_at_589_nm_per_μm": 2.2, "efficiency_of_an_ideal_solar_cell_0.5_μm_thick_by_direct_absorption_percent": 21.2}, "ground_state": {"method": "r²SCAN", "program": "dft", "energy_above_hull_meV_per_atom": 0, "magnetic_order": "none"}, "notes_on_the_results": {"notes": ["Every transition is moved up by 0.72 eV, which makes the least direct gap 2.04 eV, as in HSE06. That is also its band gap.", "The transition across r²SCAN's least direct gap, at Γ, is weak: its Kane energy 2|p|²/m is 0.78 eV, as a mean over polarisations. The first transition at that point whose mean Kane energy is 1 eV or more lies 1.80 eV higher.", "Some polarisation reaches 1 per μm at 2.04 eV, and at 2.63 eV all of them do, a spread of 0.59 eV. The first polarisation lies at 38° from c and the last along b, 90° apart.", "Up to 9 eV, the mean ε₂, smoothed by 0.1 eV, has peaks of 5.9 at 3.6 eV, 6.3 at 4.9 eV and 4.4 at 6.2 eV.", "Light of 589 nm lies above the direct gap, so the index there is the real part of a complex one, which we haven't tested and which can change fast with the wavelength. The mean index rises by 0.1905 from 656 to 486 nm, for an Abbe number of 9.6, which doesn't count, since the crystal absorbs at or near those wavelengths.", "Sunlight (AM1.5G) offers 13.8 mA/cm² above the band gap of 2.04 eV, of which a film 500 nm thick on a mirror, with no reflection at its front, absorbs 13.2. With only the radiative loss of a perfect absorber with that gap, a film's efficiency would be 21.2%."]}, "run_times": {"this_property": ["HSE06 single point with band energies (12 atoms, 64 k-points, bands at 2 k-points): 11 s on 16 vCPUs (AMD EPYC).", "r²SCAN single point with independent-particle optics (12 atoms, 80 k-points, 103 bands, k·p interpolation between the k-points): 46 s on 4 vCPUs (AMD EPYC).", "r²SCAN single point with independent-particle optics (12 atoms, 80 k-points, 1 k-point for the optics, 28 empty bands): 18 s on 4 vCPUs (Intel Xeon).", "Together these used 7.2 vCPU-minutes."]}}